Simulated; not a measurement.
{"formula": "NbC", "space_group": "Fm-3m", "property": "relaxed structure and ground state", "method": {"name": "optB88-vdW", "program": "VASP 6.6.1", "in_general": "The crystal is relaxed with density functional theory in VASP, a plane-wave PAW code, using optB88-vdW, a nonlocal van der Waals functional, with spin. DFT starts from a learned potential's guess (PET-MAD or PET-OMat) where that lies near the starting structure, and from the starting structure too where the guess goes far. A few collinear magnetic orders are tried wherever a moment survives, and the relaxation keeps the starting symmetry unless such an order lowers it. All this is at 0 K, for perfectly ordered crystals, without zero-point energy, spin–orbit coupling or a Hubbard U. VASP gives the energies, forces and stresses, and our own optimiser moves the atoms and the cell, with the stress corrected for the finite cutoff."}, "values": {"volume_Å3_per_atom": 11.33, "density_g_per_cm3": 7.69, "formation_energy_eV_per_atom": -0.611, "band_gap_eV": 0.0, "magnetic_order": "none"}, "structure": {"cell": {"a": 4.492}, "sites": [["Nb", "4a", 0, 0, 0], ["C", "4b", 0.5, 0.5, 0.5]], "relaxed_in": "optB88-vdW", "starting_structure": "a measured one from the Crystallography Open Database", "before_relaxation": {"space_group": "Fm-3m", "cell": {"a": 4.469}, "sites": [["Nb", "4a", 0, 0, 0], ["C", "4b", 0.5, 0.5, 0.5]]}}, "measured": ["Measured at an unlisted temperature: a = 4.469 Å (Wyckoff, Crystal Structures, volume 1, 1963; COD 9008682). The relaxed volume is 1.6% larger."], "notes_on_the_results": {"notes": ["Relaxed NbC: space group Fm-3m, 2 atoms in the primitive cell, 11.33 Å³ per atom, 7.69 g/cm³", "Neighbours: Nb has 6 C at 2.25 Å and 12 Nb at 3.18 Å [NbC₆ octahedron]. C has 6 Nb at 2.25 Å.", "Formation energy: −0.611 eV per atom, from bcc Nb (space group Im-3m) and graphite (space group P6_3/mmc).", "Magnetism: no moments. No lower state came from starting with parallel spins.", "Band gap (optB88-vdW): none, so it is a metal. The density of states at the Fermi level, averaged over about 0.1 eV, is 0.38 per eV per atom."]}, "run_times": {"this_calculation": ["VASP, optB88-vdW single point, 3 runs (2 atoms, light settings): from 14 s (6×6×6 k-mesh, spin-polarised) to 22 s (12×12×12 k-mesh, spin-polarised) on 16 vCPUs, summing to 50 s.", "The learned potential PET-OMat, finite-difference Hessian to precondition DFT's relaxation, 2 runs (2 atoms): 7 to 8 s each on 4 vCPUs (AMD EPYC).", "VASP, optB88-vdW relaxation, 2 runs (2 atoms, 3 steps): 27 s (2,000 k-points) and 44 s (17×17×17 k-mesh) on 16 vCPUs (AMD EPYC).", "VASP, optB88-vdW single point with band energies (2 atoms, 12×12×12 k-mesh, bands at 177 k-points): 24 s on 16 vCPUs (AMD EPYC).", "Together these used 40 vCPU-minutes."]}}